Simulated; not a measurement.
{"formula": "ReGaSi", "space_group": "P4/nmm", "property": "orbital make-up of the electronic states", "method": {"name": "r²SCAN, with Löwdin's projections of the states", "program": "our DFT code", "known_error": "In our tests on 61 crystals, our DFT code and VASP agreed within 0.05 eV on a centre and 1 point on a share nine times in ten, but another choice of orbitals often changes a share by 10 to 60% of itself, and typically moves a centre by 0.1 eV, or by 0.3 for an early metal's d and 0.7 for a metal's p."}, "notes": ["Our DFT code projects the states on free atoms' orbitals, made orthogonal by Löwdin's method, and our own script averages over energy, so counts and shares are approximate.", "A shell's centre is the mean energy of the middle 80% of its filled states, over all its element's atoms, and its marks are the means around their 10% and 90% points. Its count includes its share of the bonds, so a formally empty shell has one too.", "Energies are from the valence-band top, and states are counted down to −12 eV, or −17 for Ga 4s, Ga 4p and Si 3p. A shell may have gaps between its marks, so its centre is a mean and needn't be a level. Weight in a distant band can pull a mark far out, and the centre too.", "The shares of the highest filled and the lowest empty state are means over any states that are degenerate with them. Those within 0.3 eV can differ, since a flatter band nearby can outweigh that state.", "The rest of the states lies in shells that aren't named, such as most elements' outer s, or in no orbital, as between the atoms. Most metals' empty p shells aren't projected on, so their neighbours' counts and shares take in part of that weight.", "These states are calculated without spin–orbit coupling, which would split Re 5d.", "The remaining notes are on the crystal's structure and ground state.", "In an intermetallic compound, boride, carbide or silicide of a transition metal, the gap in r²SCAN can be too wide as well as too narrow."], "values": {"filled_shells": {"Re 5d": {"electrons_per_atom": 6.3, "centre_eV": -3.06, "lower_mark_eV": -6.9, "upper_mark_eV": -1.1}, "Ga 4s": {"electrons_per_atom": 1.0, "centre_eV": -7.15, "lower_mark_eV": -11.4, "upper_mark_eV": -2.0}, "Ga 4p": {"electrons_per_atom": 2.1, "centre_eV": -4.84, "lower_mark_eV": -10.2, "upper_mark_eV": -1.4}, "Si 3p": {"electrons_per_atom": 2.6, "centre_eV": -5.15, "lower_mark_eV": -10.2, "upper_mark_eV": -2.0}}, "shares_within_0.3_eV_of_the_valence_band_top_percent": {"Re 5d": 95, "Ga 4p": 2, "Si 3p": 1, "the rest": 2}, "shares_within_0.3_eV_of_the_conduction_band_bottom_percent": {"Re 5d": 50, "Ga 4p": 26, "Si 3p": 15, "Ga 4s": 5, "the rest": 5}, "shares_of_the_highest_filled_state_percent": {"Re 5d": 99, "the rest": 1}, "shares_of_the_lowest_empty_state_percent": {"Re 5d": 51, "Ga 4p": 26, "Si 3p": 10, "Ga 4s": 6, "the rest": 7}}, "structure": {"origin_choice": 2, "cell": {"a": 3.189, "c": 8.026}, "sites": [["Re", "2c", 0.25, 0.25, 0.2299], ["Ga", "2c", 0.25, 0.25, 0.5858], ["Si", "2c", 0.25, 0.25, 0.9151]], "relaxed_in": "r²SCAN", "starting_structure": "a calculated one from the Materials Cloud three-dimensional crystals database, as copied in the data set Massive Atomic Diversity"}, "ground_state": {"method": "r²SCAN", "program": "our DFT code", "energy_above_hull_meV_per_atom": 0, "magnetic_order": "none"}, "run_times": {"this_property": ["Our DFT code, r²SCAN single point with density of states (6 atoms, 324 k-points, 2,023-point k-mesh for the density of states): 12 s on 4 vCPUs (AMD EPYC)."]}}